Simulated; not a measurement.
{"formula": "Y7S", "space_group": "Cmcm", "property": "relaxed structure and formation energy", "method": {"name": "r²SCAN", "program": "dft", "known_error": "On alloys and other crystals with few anions or none in our tests, it missed measured formation enthalpies by 0.05 eV per atom and volumes by 1.5% on average. Its competing phases and elements may have used any of our builds. Put on one zero, their energies agreed within 0.13 meV per atom in nine of ten, but about one magnetic run in fifty ended in another state."}, "notes": ["The hull is built from a list of measured and predicted phases of these elements, in the same method. Most of those were relaxed by a learned potential and then loosely by DFT, which in a few left the potential's cell as it was.", "In our tests the cohesive energies of 22 transition metals missed by 0.4 eV per atom on average, and a compound carries its elements' errors in proportion.", "The states at the Fermi level are averaged over about 0.1 eV.", "A label such as Y1 counts that element's sites, in the structure's order.", "The formation energy is relative to hcp Y (ferromagnetic in r²SCAN, unlike the real metal; the moments lower that metal by about 40 meV per Y atom) and orthorhombic S₈.", "Our list of phases has no other structure of this formula, so none was compared."], "caution": "Some of these results are doubtful; see the notes after them.", "values": {"formation_energy_eV_per_atom": -0.47, "energy_above_hull_meV_per_atom": 99, "cohesive_energy_eV_per_atom": 4.44, "band_gap_eV": 0.0, "states_at_fermi_level_per_eV_per_atom": 0.64, "unenhanced_sommerfeld_coefficient_mJ_per_K2_per_mol_of_atoms": 1.51, "density_g_per_cm3": 4.55, "volume_Å3_per_atom": 29.86, "magnetic_order": "antiferromagnetic", "kind_of_order_is_decided_in_this_method": true, "net_moment_μB_per_formula_unit": 0.0, "dimensions_of_bonding": 3, "is_polar": false, "nearest_neighbours_Å": {"Y–S": 2.84, "Y–Y": 3.47}, "neighbours": {"Y1": "2 S at 2.84 Å (83° apart) and 10 Y (4 at 3.51 and 6 at 3.76 Å)", "Y2": "11 Y at 3.47 to 3.76 Å", "Y3": "2 S at 2.91 Å (80° apart) and 10 Y (4 at 3.55, 2 at 3.56 and 4 at 3.76 Å)", "Y4": "1 S at 3.24 Å and 11 Y at 3.47 to 3.76 Å", "S": "8 Y (2 at 2.84, 4 at 2.91 and 2 at 3.24 Å)"}, "lowest_mixture_of_other_formulas": [{"formula": "Y", "share_of_atoms": 0.725}, {"formula": "Y6S5", "space_group": "C2/m", "share_of_atoms": 0.275, "formation_energy_eV_per_atom": -2.068, "structure_is_from": "Alexandria"}], "energy_above_that_mixture_meV_per_atom": 99}, "structure": {"cell": {"a": 3.763, "b": 12.372, "c": 20.528}, "sites": [["Y", "4c", 0, 0.0024, 0.25], ["Y", "8f", 0, 0.1395, 0.0254], ["Y", "8f", 0, 0.2772, 0.6632], ["Y", "8f", 0, 0.449, 0.1094], ["S", "4c", 0, 0.3303, 0.25]], "relaxed_in": "r²SCAN", "before_relaxation": {"source": "a guess, made by putting other elements into a known structure and scaling its cell", "space_group": "Cmcm", "cell": {"a": 3.76, "b": 12.338, "c": 19.866}, "sites": [["Y", "4c", 0, 0.062, 0.25], ["Y", "8f", 0, 0.1423, 0.0126], ["Y", "8f", 0, 0.2552, 0.6454], ["Y", "8f", 0, 0.48, 0.109], ["S", "4c", 0, 0.352, 0.25]]}}, "notes_on_the_results": {"notes": ["DFT reaches this structure both by itself and after a learned potential has taken the relaxation's first steps. No distortion of lower symmetry was looked for, except any that an order of spins or orbitals brings, so the crystal may be unstable against one.", "The crystal's relaxation moved far from the starting structure.", "DFT often gives a metal weak moments that the real one lacks, so this one's may not be real."]}, "run_times": {"relaxation_and_ground_state": ["The learned potential PET-MAD, first guess at the structure, which DFT may not use (16 atoms): 21 s on 4 vCPUs (AMD EPYC).", "r²SCAN single point, 3 runs (16 atoms): from 20 s (96 k-points, light settings) to 41 s (24 k-points, spin-polarised) on 4 vCPUs (AMD EPYC), summing to 94 s.", "r²SCAN single point, 32 runs (spin-polarised): from 21 s (16 atoms, 96 k-points, light settings) to 5.9 min (32 atoms, 48 k-points, light settings) on 16 vCPUs (AMD EPYC), summing to 48 min.", "r²SCAN relaxation, 3 runs (spin-polarised): from 53 s (16 atoms, 40 k-points, 8 steps) to 1.7 min (32 atoms, 40 k-points, 7 steps) on 16 vCPUs (AMD EPYC), summing to 4.0 min.", "r²SCAN single point (16 atoms, 96 k-points, spin-polarised, light settings): 7.7 min on 16 vCPUs (AMD EPYC).", "r²SCAN single point with band energies (32 atoms, 108 k-points, bands at 72 k-points, spin-polarised): 2.9 min on 16 vCPUs (AMD EPYC).", "Together these used 17 vCPU-hours."]}}